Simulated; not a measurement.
{"formula": "PrZn3P3", "space_group": "P6_3/mmc", "property": "electric field gradients and quadrupole couplings", "method": {"name": "r²SCAN", "program": "our DFT code", "known_error": "In our tests on 74 crystals, 83 quadrupole couplings of various elements lay typically 10% from the measured ones, and within 25% four times in five, though small ones can be far off."}, "notes": ["The gradients are for atoms at rest. Vzz is the tensor's principal value of largest size. A coupling is the size of eQVzz/h, for the isotope's tabulated quadrupole moment Q (Stone, IAEA, INDC(NDS)-0833, 2021). A site's number counts its element's sites in the structure's order.", "Any hyperfine field from the 4f moments of Pr is left out.", "The remaining notes are on the crystal's structure and ground state.", "Pr is calculated as trivalent, with its 4f electrons held in the core, so their moment and levels are left out. Its PAW file is pslibrary's, regenerated with an added f projector that was set by agreement with VASP."], "caution": "The crystal's structure or ground state is in some doubt; see the notes after the results.", "structure": {"cell": {"a": 4.032, "c": 20.11}, "sites": [["Pr", "2a", 0, 0, 0], ["Zn", "2c", "1/3", "2/3", 0.25], ["Zn", "4f", "1/3", "2/3", 0.6308], ["P", "2d", "1/3", "2/3", 0.75], ["P", "4f", "1/3", "2/3", 0.0895]], "relaxed_in": "r²SCAN", "starting_structure": "a measured one from the Crystallography Open Database"}, "values": {"sites": {"Pr": {"Vzz_1e21_V_per_m2": null}, "Zn1": {"Vzz_1e21_V_per_m2": 14.2, "asymmetry": 0.0, "Vzz_axis": "along c", "isotope": "67Zn", "quadrupole_coupling_size_MHz": 41.7, "highest_NQR_line_MHz": 12.5}, "Zn2": {"Vzz_1e21_V_per_m2": -0.85, "asymmetry": 0.0, "Vzz_axis": "along c (towards a neighbouring P)", "isotope": "67Zn", "quadrupole_coupling_size_MHz": 2.52, "highest_NQR_line_MHz": 0.755}, "P1": {"Vzz_1e21_V_per_m2": 3.07, "asymmetry": 0.0}, "P2": {"Vzz_1e21_V_per_m2": -2.3, "asymmetry": 0.0}}}, "ground_state": {"method": "r²SCAN", "program": "our DFT code", "energy_above_hull_meV_per_atom": 0, "magnetic_order_without_4f_moments": "none"}, "notes_on_the_results": {"notes": ["In 10²¹ V/m², Vzz comes out as +2.38 (asymmetry 0.00) at Pr. That isn't given as a value, since the 4f electrons are frozen as a round shell, which leaves out their own gradient.", "The remaining notes are on the crystal's structure and ground state.", "In r²SCAN, a gap as narrow as this crystal's is often half the real one, or less."]}, "run_times": {"this_property": ["Our DFT code, r²SCAN single point with electric field gradients (14 atoms, 162 k-points): 14 s on 4 vCPUs (AMD EPYC)."]}}